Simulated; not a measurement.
{"material": "amorphous Si₀.₈Al₀.₂O₁.₃₈N₀.₃₅ on monolayer MoS₂", "family": "amorphous insulators on monolayer channels", "design": {"channel": "MoS2", "host": "Si", "guest": "Al", "share": 0.2, "nitrogen": 0.2}, "what": "one periodic stack of amorphous Si₀.₈Al₀.₂O₁.₃₈N₀.₃₅ and monolayer MoS₂, with two interfaces", "formula": "Al10Mo12H8N18O72S24Si40", "method": "A stack is periodic, with one perfect trigonal prismatic sheet of 12 formula units between the two faces of a film of the insulator. The film was melted and quenched alone by the learned potential PET-MAD, with every mass set to 25 u, and four hydrogens on each face, which extra anions balance (two H₂O in an oxide). Restraints kept it within 21 Å, the anions apart, and each hydrogen on an anion near its face. That potential, with D3's dispersion, laid the sheet on the film and set the stack's height. Then r²SCAN+rVV10 relaxed its atoms for up to about eight steps at Γ, and r²SCAN at one other k-point lined up the sheet and the film's middle by the potentials at their atoms. The insulator's edges are medians over 6 cells of the glass alone, which PET-MAD quenched and r²SCAN relaxed. They are from PBE0 with 1/ε∞ of exact exchange, in one snapshot of PET-MAD's zero-point and 300 K vibrations. The sheet is cut from the 2H crystal, as r²SCAN+rVV10 relaxes that. Its edges are the free sheet's in HSE06, each moved as spin–orbit coupling moves r²SCAN's. The code is our DFT code, but for the crystal, the spin–orbit shifts and the glass's ε∞, which are VASP's.", "check_against_measurements": {"summary": "This method failed its check, against 20 barriers for holes by photoemission on MoS₂ and WS₂ of one or more layers. A change of insulator was 1.31 eV off (root mean square), where 0.5 was allowed and predicting no change gives 1.28. The values were 1.0 eV off, and the worst, one each of TiO₂ and ZnO, 2.5 eV. Three changes of channel on silica were 0.95 eV off, against 0.57. Six conduction edges by internal photoemission were from 0.4 eV too low to 1.4 eV too high. These figures are from before hydrogen was tethered to the anions in the melt. The channel's gap, which the barrier for electrons subtracts, is unchecked, as are the density, the permittivity and the bonds.", "properties": {}}, "caveats": ["The barriers rest on the dipoles of the film's faces, which the potential and the assumed amount of hydrogen set, and the standard errors leave that out. The potential feels no long-range field, and nothing keeps a film unpolarised. So a stack's barriers are for the film's middle, between faces whose own can differ by 2 eV. An insulator that is grown on a sheet may meet it quite differently, and its screening of the sheet's gap isn't included.", "A stack has a gap if r²SCAN gives it over 0.3 eV at its one k-point. The others are averaged in, and the mean is unsound if they are the majority.", "By our own rule, a cell is partly crystallised if its cations' strongest Bragg peak is over half a perfect crystal's. Glassy ones have 0.15 to 0.4 of it, and some lie between.", "The hybrid's gaps of these glasses can miss those of real films by about 2 eV either way. Silica's is 9.9 eV against a measured 8.9 (Afanas'ev and Stesmans, 2000).", "The quick quench leaves defects in some films, such as molecules of water, or silicon with under four anions."], "against_photoemission": "This very pair wasn't compared. In the check's SiO₂ on monolayer MoS₂, the insulator's conduction edge over the channel's valence edge is 1.41 eV above one group's measured value. In the check's SiO₂ on multilayer MoS₂, the insulator's conduction edge over the channel's valence edge is 0.97 eV above one group's measured value. Nitrogen moves the valence edge, and this design may miss by another amount.", "this_stack": {"electron_barrier_ev": 1.606, "hole_barrier_ev": 3.785, "r2scan_gap_at_one_k_point_ev": 0.053}, "mean_of_all_stacks": {"electron_barrier_ev": 2.492, "hole_barrier_ev": 2.9, "percent_with_a_gap": 87.5}, "partly_crystallised": false, "strongest_bragg_peak_of_the_cations": 0.237, "closest_pair_across_without_hydrogen": {"atoms": "S–Al", "angstrom": 2.5}, "hydrogens_on_no_anion": 0, "oxygens_with_two_or_more_hydrogens": 1, "silicons_with_under_four_anions": 2, "quench_ps": 13.8, "structure_from_learned_potential": {"lattice_angstrom": [[11.0, 0.0, 0.0], [-5.5, 9.526, 0.0], [0.0, 0.0, 27.61]], "sites_fractional": [["Mo", 0.1752, 0.6902, 0.0567], ["S", 0.8434, 0.3569, 0.9991], ["S", 0.8431, 0.3588, 0.1118], ["Mo", 0.3438, 0.0266, 0.0556], ["S", 0.0114, 0.6902, 0.9992], ["S", 0.0076, 0.6904, 0.1118], ["Mo", 0.1777, 0.1923, 0.0554], ["S", 0.8432, 0.8586, 0.999], ["S", 0.8449, 0.8575, 0.1109], ["Mo", 0.3432, 0.5245, 0.0559], ["S", 0.0102, 0.1917, 0.9998], ["S", 0.011, 0.1919, 0.1121], ["Mo", 0.5087, 0.8564, 0.0579], ["S", 0.177, 0.5257, 0.9998], ["S", 0.1767, 0.5243, 0.1126], ["Mo", 0.5106, 0.3591, 0.0548], ["S", 0.1776, 0.0254, 0.9987], ["S", 0.1768, 0.0255, 0.1114], ["Mo", 0.6758, 0.69, 0.0552], ["S", 0.3435, 0.3593, 0.9988], ["S", 0.3445, 0.3583, 0.1117], ["Mo", 0.8434, 0.0248, 0.0559], ["S", 0.5087, 0.6923, 0.9999], ["S", 0.51, 0.6889, 0.1126], ["Mo", 0.6762, 0.1912, 0.0557], ["S", 0.3432, 0.8566, 0.0008], ["S", 0.3408, 0.8613, 0.1133], ["Mo", 0.8429, 0.5243, 0.0551], ["S", 0.5106, 0.1915, 0.9987], ["S", 0.5115, 0.195, 0.1112], ["Mo", 0.0112, 0.8574, 0.0549], ["S", 0.6772, 0.5248, 0.9985], ["S", 0.6765, 0.524, 0.1114], ["Mo", 0.0105, 0.3583, 0.0559], ["S", 0.672, 0.0199, 0.0016], ["S", 0.6781, 0.0265, 0.1127], ["Al", 0.5892, 0.3622, 0.7333], ["O", 0.0835, 0.4773, 0.3522], ["N", 0.6087, 0.8342, 0.3938], ["N", 0.3606, 0.6549, 0.4522], ["O", 0.7559, 0.1215, 0.4295], ["Si", 0.2643, 0.7551, 0.6333], ["Si", 0.7567, 0.6072, 0.6711], ["O", 0.416, 0.6671, 0.5432], ["Si", 0.8757, 0.0732, 0.8703], ["Al", 0.7445, 0.9985, 0.7264], ["Si", 0.2795, 0.9592, 0.5151], ["N", 0.2434, 0.023, 0.2894], ["O", 0.3588, 0.9863, 0.7676], ["Si", 0.1722, 0.2296, 0.8451], ["N", 0.4898, 0.8636, 0.2156], ["O", 0.8106, 0.3445, 0.3831], ["O", 0.4037, 0.2458, 0.7397], ["Si", 0.822, 0.6111, 0.7784], ["N", 0.0507, 0.32, 0.6384], ["O", 0.463, 0.5993, 0.239], ["Si", 0.3911, 0.1699, 0.2549], ["O", 0.136, 0.7713, 0.6083], ["O", 0.5197, 0.1997, 0.8198], ["O", 0.8168, 0.7489, 0.7928], ["O", 0.7227, 0.5391, 0.289], ["Si", 0.0328, 0.7221, 0.4069], ["O", 0.7381, 0.7432, 0.6705], ["O", 0.8059, 0.9073, 0.8617], ["Si", 0.7039, 0.841, 0.3428], ["O", 0.1831, 0.8111, 0.2267], ["O", 0.9446, 0.6121, 0.8111], ["O", 0.5214, 0.4073, 0.8694], ["O", 0.5875, 0.4663, 0.6803], ["O", 0.496, 0.1221, 0.642], ["O", 0.9732, 0.7928, 0.4457], ["O", 0.3994, 0.4875, 0.7755], ["Al", 0.3531, 0.9055, 0.2019], ["O", 0.8109, 0.1187, 0.9138], ["O", 0.2953, 0.8201, 0.5089], ["O", 0.5168, 0.5403, 0.5996], ["Si", 0.2311, 0.6693, 0.4815], ["N", 0.9142, 0.6153, 0.5223], ["O", 0.5737, 0.6833, 0.8395], ["Si", 0.8074, 0.8705, 0.6311], ["Si", 0.2329, 0.5684, 0.3239], ["O", 0.2131, 0.6136, 0.2708], ["Si", 0.7601, 0.9859, 0.4125], ["O", 0.81, 0.5822, 0.6202], ["N", 0.2133, 0.5819, 0.6277], ["Si", 0.3798, 0.4516, 0.2661], ["Si", 0.9747, 0.5242, 0.4902], ["O", 0.2781, 0.3974, 0.8685], ["N", 0.2558, 0.1674, 0.8119], ["Si", 0.4523, 0.6106, 0.4931], ["Si", 0.4405, 0.0696, 0.4261], ["Si", 0.3755, 0.1293, 0.788], ["Si", 0.3845, 0.1253, 0.6066], ["N", 0.6756, 0.9231, 0.5458], ["O", 0.5895, 0.0075, 0.7062], ["Si", 0.8486, 0.6685, 0.3182], ["O", 0.4177, 0.2912, 0.604], ["O", 0.2758, 0.6136, 0.813], ["O", 0.8484, 0.8143, 0.5281], ["O", 0.4203, 0.4523, 0.5033], ["Al", 0.0612, 0.4566, 0.5915], ["O", 0.8611, 0.3976, 0.2946], ["O", 0.5435, 0.2213, 0.2813], ["Si", 0.9641, 0.7841, 0.5051], ["Si", 0.1083, 0.8902, 0.2519], ["Al", 0.1686, 0.462, 0.8431], ["O", 0.6552, 0.4146, 0.5489], ["O", 0.9311, 0.3882, 0.7874], ["Si", 0.3328, 0.5965, 0.7618], ["Al", 0.4601, 0.5071, 0.8425], ["Si", 0.7526, 0.2637, 0.433], ["O", 0.3898, 0.1085, 0.375], ["O", 0.7727, 0.7422, 0.3452], ["O", 0.3374, 0.7031, 0.3573], ["N", 0.6722, 0.8295, 0.5933], ["Si", 0.6313, 0.1522, 0.6738], ["Si", 0.7187, 0.8042, 0.817], ["O", 0.157, 0.8604, 0.3769], ["O", 0.0449, 0.1389, 0.8813], ["N", 0.7646, 0.385, 0.8663], ["O", 0.2856, 0.8269, 0.6845], ["Si", 0.5176, 0.8073, 0.5737], ["O", 0.6118, 0.8188, 0.2957], ["O", 0.4344, 0.9212, 0.4175], ["Si", 0.4553, 0.4282, 0.6414], ["O", 0.8259, 0.9546, 0.4597], ["N", 0.1146, 0.9101, 0.5344], ["Al", 0.2824, 0.3039, 0.764], ["Si", 0.5626, 0.7726, 0.2396], ["O", 0.0532, 0.9672, 0.2158], ["O", 0.9553, 0.8823, 0.6156], ["Si", 0.9286, 0.4593, 0.3469], ["Si", 0.9498, 0.2532, 0.7801], ["O", 0.586, 0.2078, 0.4409], ["N", 0.9285, 0.6143, 0.3615], ["Si", 0.4377, 0.776, 0.404], ["N", 0.3711, 0.3094, 0.2504], ["O", 0.8537, 0.1385, 0.8206], ["Al", 0.4085, 0.8898, 0.7297], ["O", 0.9774, 0.7803, 0.2848], ["O", 0.4188, 0.8463, 0.6048], ["Si", 0.9058, 0.1921, 0.665], ["Si", 0.2564, 0.995, 0.3462], ["O", 0.8433, 0.0094, 0.6641], ["O", 0.7129, 0.8141, 0.2143], ["O", 0.4333, 0.747, 0.7403], ["Si", 0.1011, 0.8964, 0.5972], ["O", 0.6684, 0.2778, 0.7095], ["O", 0.2047, 0.4986, 0.7231], ["O", 0.3031, 0.4688, 0.3137], ["Si", 0.7394, 0.8524, 0.5039], ["O", 0.842, 0.6081, 0.7181], ["Si", 0.6185, 0.3646, 0.8391], ["O", 0.8942, 0.4223, 0.5796], ["O", 0.8348, 0.9986, 0.3599], ["N", 0.0881, 0.6346, 0.4452], ["Al", 0.6969, 0.3732, 0.2843], ["N", 0.6667, 0.4616, 0.7869], ["O", 0.5399, 0.0184, 0.8903], ["O", 0.7647, 0.1824, 0.6408], ["O", 0.8537, 0.368, 0.4755], ["O", 0.0392, 0.474, 0.8729], ["O", 0.3199, 0.4039, 0.6712], ["O", 0.3189, 0.0425, 0.4644], ["O", 0.3865, 0.0776, 0.2087], ["O", 0.3947, 0.0721, 0.5531], ["N", 0.1205, 0.3014, 0.7968], ["O", 0.2235, 0.0374, 0.6238], ["O", 0.117, 0.5329, 0.5199], ["N", 0.8932, 0.1804, 0.7258], ["Si", 0.197, 0.4548, 0.6665], ["O", 0.6988, 0.8879, 0.7729], ["O", 0.6178, 0.7029, 0.4823], ["Si", 0.8125, 0.5068, 0.5692], ["Al", 0.5092, 0.431, 0.5512], ["Si", 0.9211, 0.4672, 0.8366], ["H", 0.5733, 0.9426, 0.1973], ["H", 0.7123, 0.7875, 0.1809], ["H", 0.1845, 0.6797, 0.2592], ["H", 0.953, 0.9317, 0.2152], ["H", 0.4834, 0.9189, 0.8848], ["H", 0.5307, 0.0645, 0.8617], ["H", 0.7657, 0.3468, 0.8995], ["H", 0.7103, 0.0845, 0.9087]]}, "structure_after_r2scan": {"lattice_angstrom": [[11.0, 0.0, 0.0], [-5.5, 9.526, 0.0], [0.0, 0.0, 27.61]], "sites_fractional": [["Mo", 0.189, 0.7377, 0.0588], ["S", 0.8568, 0.4049, 0.002], ["S", 0.8585, 0.4079, 0.115], ["Mo", 0.3585, 0.0754, 0.0591], ["S", 0.0253, 0.7395, 0.0014], ["S", 0.0226, 0.7395, 0.1147], ["Mo", 0.1916, 0.2401, 0.058], ["S", 0.8596, 0.9087, 0.0013], ["S", 0.8602, 0.907, 0.1136], ["Mo", 0.3574, 0.5726, 0.0578], ["S", 0.0244, 0.2398, 0.0017], ["S", 0.0255, 0.2401, 0.1148], ["Mo", 0.5248, 0.9056, 0.0598], ["S", 0.1902, 0.573, 0.0018], ["S", 0.1911, 0.5716, 0.115], ["Mo", 0.5246, 0.4071, 0.0578], ["S", 0.1937, 0.0742, 0.0015], ["S", 0.1911, 0.0744, 0.1147], ["Mo", 0.6922, 0.7402, 0.0573], ["S", 0.3577, 0.4066, 0.0012], ["S", 0.3578, 0.4066, 0.1145], ["Mo", 0.8582, 0.0739, 0.0585], ["S", 0.5244, 0.7413, 0.0017], ["S", 0.5249, 0.7365, 0.1141], ["Mo", 0.6904, 0.2404, 0.0593], ["S", 0.3582, 0.9065, 0.0034], ["S", 0.3557, 0.9053, 0.1157], ["Mo", 0.8581, 0.5735, 0.0579], ["S", 0.5246, 0.2395, 0.002], ["S", 0.525, 0.2433, 0.1151], ["Mo", 0.0264, 0.9071, 0.0577], ["S", 0.6916, 0.5732, 0.001], ["S", 0.6915, 0.5735, 0.1142], ["Mo", 0.0245, 0.4061, 0.0584], ["S", 0.6883, 0.0726, 0.0042], ["S", 0.6922, 0.074, 0.1159], ["Al", 0.5829, 0.3454, 0.7323], ["O", 0.0814, 0.4724, 0.3496], ["N", 0.6059, 0.8246, 0.3941], ["N", 0.3588, 0.6455, 0.4521], ["O", 0.758, 0.1113, 0.4335], ["Si", 0.2601, 0.7418, 0.6322], ["Si", 0.755, 0.5932, 0.6702], ["O", 0.4138, 0.6536, 0.5429], ["Si", 0.8681, 0.0532, 0.87], ["Al", 0.7415, 0.9846, 0.7254], ["Si", 0.2772, 0.9477, 0.5137], ["N", 0.2418, 0.0201, 0.2897], ["O", 0.3533, 0.9702, 0.7666], ["Si", 0.1655, 0.2115, 0.8446], ["N", 0.4936, 0.867, 0.2186], ["O", 0.8151, 0.3289, 0.3823], ["O", 0.3987, 0.2292, 0.7385], ["Si", 0.8173, 0.5954, 0.7777], ["N", 0.048, 0.3058, 0.6366], ["O", 0.4567, 0.5951, 0.2358], ["Si", 0.386, 0.162, 0.2582], ["O", 0.1334, 0.7612, 0.6079], ["O", 0.5136, 0.1846, 0.8183], ["O", 0.8127, 0.7335, 0.792], ["O", 0.7219, 0.5375, 0.2887], ["Si", 0.0376, 0.7179, 0.4047], ["O", 0.7349, 0.7284, 0.6693], ["O", 0.7961, 0.8875, 0.8608], ["Si", 0.7014, 0.8306, 0.3433], ["O", 0.1835, 0.8091, 0.2268], ["O", 0.9387, 0.5956, 0.811], ["O", 0.5148, 0.3902, 0.8682], ["O", 0.5858, 0.4529, 0.679], ["O", 0.4924, 0.108, 0.6419], ["O", 0.9727, 0.7809, 0.4455], ["O", 0.3893, 0.4661, 0.7739], ["Al", 0.3563, 0.909, 0.2062], ["O", 0.8051, 0.0994, 0.9139], ["O", 0.2895, 0.8058, 0.5092], ["O", 0.5252, 0.5311, 0.5966], ["Si", 0.227, 0.6573, 0.4804], ["N", 0.9148, 0.604, 0.5221], ["O", 0.5653, 0.6629, 0.8362], ["Si", 0.8054, 0.8576, 0.6306], ["Si", 0.2312, 0.5645, 0.3223], ["O", 0.217, 0.6179, 0.2699], ["Si", 0.7573, 0.9767, 0.4124], ["O", 0.81, 0.569, 0.6197], ["N", 0.2074, 0.5686, 0.6261], ["Si", 0.3785, 0.4474, 0.2641], ["Si", 0.9712, 0.5124, 0.4881], ["O", 0.2716, 0.3792, 0.8678], ["N", 0.2481, 0.1498, 0.8105], ["Si", 0.4472, 0.5971, 0.492], ["Si", 0.4321, 0.0589, 0.4218], ["Si", 0.3687, 0.1134, 0.7866], ["Si", 0.3827, 0.1129, 0.6058], ["N", 0.6737, 0.9089, 0.5445], ["O", 0.5852, 0.9918, 0.7057], ["Si", 0.849, 0.6632, 0.3187], ["O", 0.4189, 0.2795, 0.6027], ["O", 0.2687, 0.595, 0.8115], ["O", 0.8441, 0.7983, 0.5277], ["O", 0.4134, 0.4382, 0.5025], ["Al", 0.0591, 0.4439, 0.5885], ["O", 0.8553, 0.3925, 0.2935], ["O", 0.5399, 0.2171, 0.2846], ["Si", 0.9629, 0.7721, 0.5042], ["Si", 0.111, 0.8896, 0.2539], ["Al", 0.1624, 0.4453, 0.8427], ["O", 0.6555, 0.4023, 0.5475], ["O", 0.9218, 0.3702, 0.7874], ["Si", 0.3263, 0.5774, 0.7605], ["Al", 0.4515, 0.4873, 0.8407], ["Si", 0.7483, 0.251, 0.4319], ["O", 0.3809, 0.0976, 0.3732], ["O", 0.7754, 0.737, 0.3477], ["O", 0.3364, 0.6925, 0.3575], ["N", 0.6723, 0.8243, 0.5929], ["Si", 0.6276, 0.1366, 0.6734], ["Si", 0.7111, 0.7863, 0.8155], ["O", 0.1617, 0.8485, 0.3759], ["O", 0.0376, 0.1182, 0.8803], ["N", 0.7576, 0.3678, 0.866], ["O", 0.2828, 0.8114, 0.6839], ["Si", 0.5152, 0.7944, 0.5729], ["O", 0.6088, 0.8023, 0.2961], ["O", 0.4333, 0.9113, 0.4192], ["Si", 0.4579, 0.4195, 0.6384], ["O", 0.8236, 0.9375, 0.458], ["N", 0.1122, 0.8999, 0.5337], ["Al", 0.2668, 0.2815, 0.7612], ["Si", 0.5603, 0.7668, 0.2395], ["O", 0.047, 0.9536, 0.2148], ["O", 0.9537, 0.8718, 0.615], ["Si", 0.9245, 0.4504, 0.3458], ["Si", 0.9427, 0.2363, 0.7803], ["O", 0.5822, 0.1949, 0.4377], ["N", 0.9226, 0.6026, 0.362], ["Si", 0.435, 0.7685, 0.4037], ["N", 0.3749, 0.3074, 0.249], ["O", 0.8464, 0.1204, 0.8204], ["Al", 0.4044, 0.8727, 0.7295], ["O", 0.9776, 0.7764, 0.286], ["O", 0.4156, 0.8321, 0.6041], ["Si", 0.9043, 0.1794, 0.6645], ["Si", 0.2157, 0.0123, 0.3523], ["O", 0.8425, 0.996, 0.6643], ["O", 0.712, 0.8092, 0.2149], ["O", 0.4278, 0.7281, 0.7388], ["Si", 0.0999, 0.8868, 0.5961], ["O", 0.6648, 0.2629, 0.709], ["O", 0.1988, 0.4808, 0.7213], ["O", 0.3007, 0.4655, 0.3111], ["Si", 0.7367, 0.8359, 0.502], ["O", 0.84, 0.5949, 0.7175], ["Si", 0.6125, 0.3484, 0.8381], ["O", 0.8903, 0.4066, 0.5794], ["O", 0.8276, 0.9919, 0.3589], ["N", 0.0854, 0.6225, 0.4442], ["Al", 0.6913, 0.3699, 0.2836], ["N", 0.6625, 0.4457, 0.7857], ["O", 0.5441, 0.9839, 0.8762], ["O", 0.7611, 0.1664, 0.6407], ["O", 0.8464, 0.3578, 0.4748], ["O", 0.0341, 0.4592, 0.8723], ["O", 0.3229, 0.4008, 0.666], ["O", 0.318, 0.0329, 0.464], ["O", 0.3932, 0.0805, 0.2099], ["O", 0.3915, 0.057, 0.553], ["N", 0.1123, 0.2853, 0.7976], ["O", 0.2217, 0.0275, 0.6233], ["O", 0.1122, 0.5171, 0.5189], ["N", 0.8889, 0.1667, 0.7254], ["Si", 0.1937, 0.4415, 0.6643], ["O", 0.695, 0.8715, 0.771], ["O", 0.6133, 0.6863, 0.4814], ["Si", 0.8122, 0.494, 0.5682], ["Al", 0.5105, 0.4196, 0.548], ["Si", 0.9143, 0.4503, 0.8365], ["H", 0.5816, 0.9587, 0.2087], ["H", 0.7138, 0.7898, 0.181], ["H", 0.184, 0.6823, 0.26], ["H", 0.9477, 0.9203, 0.2172], ["H", 0.4601, 0.9034, 0.888], ["H", 0.5154, 0.041, 0.8585], ["H", 0.7584, 0.3355, 0.9003], ["H", 0.7058, 0.0658, 0.907]]}, "definitions": "The barrier for holes is the channel's valence edge less the insulator's, and that for electrons is the insulator's conduction edge less the channel's. By our own rule, the glass's valence edge passes over one filled level for every 20 anions, which in oxides usually puts it 0.2 to 0.7 eV under the highest, and with nitrogen can put it further. Its conduction edge passes over up to as many empty levels that are spread over fewer than ten atoms.", "run_times": ["r²SCAN and HSE06 on the channel in our DFT code, 2 runs (3 to 12 atoms): 8 to 30 s each on 16 vCPUs (AMD EPYC, Intel Xeon).", "melt, quench and vibrations of the glass with PET-MAD, 6 runs (120 atoms): 2,501 to 3,074 s each on 4 vCPUs (AMD EPYC).", "r²SCAN relaxation of the glass in our DFT code, 6 runs (120 atoms): 108 to 483 s each on 16 vCPUs (AMD EPYC, Intel Xeon).", "levels of the glass in our DFT code, once with HSE06 and twice with dielectric-dependent PBE0, 6 runs (120 atoms): 172 to 740 s each on 16 vCPUs (AMD EPYC, Intel Xeon).", "melt and quench of the film with PET-MAD, 16 runs (148 atoms): 1,527 to 3,148 s each on 4 vCPUs (AMD EPYC, Intel Xeon).", "relaxation of the sheet on the film with PET-MAD and D3, 16 runs (184 atoms): 386 to 922 s each on 4 vCPUs (AMD EPYC, Intel Xeon).", "r²SCAN+rVV10 relaxation of the stack in our DFT code, 16 runs (184 atoms): 56 to 193 s each on 16 vCPUs (AMD EPYC, Intel Xeon)."]}